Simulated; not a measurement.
{"formula": "BeAl2S4", "space_group": "I-42m", "property": "effective masses", "method": {"name": "r²SCAN without spin–orbit coupling or phonons, as the bare bands' conductivity masses, averaged over each edge's carriers at 300 K", "program": "The DFT code and BoltzTraP2 26.3.1", "known_error": "In our tests against HSE06 with spin–orbit coupling, r²SCAN's mean masses were 8% off for the electrons of 12 semiconductors and 13% off for the holes of nine, which were mostly too light."}, "notes": ["A carrier's mass is the harmonic mean over directions.", "The distance to the next band is the least at one k-point, among the states within 0.1 eV of the edge.", "Spin–orbit coupling splits a degenerate valence top, and can make the holes' density-of-states mass lighter.", "The remaining notes are on the crystal's structure and ground state.", "The gap in r²SCAN is typically 20 to 30% too narrow, by our tests."], "caution": "The crystal's structure or ground state is in some doubt; see the notes after the results.", "values": {"electron_mass_mₑ": 0.41, "electron_masses_by_direction_mₑ": {"in the ab plane": 0.35, "along c": 0.65}, "electron_density_of_states_mass_mₑ": 0.42, "effective_density_of_conduction_states_at_300_K_per_cm3": 6.9e+18, "conduction_bottom_at": "Γ", "distance_to_the_next_conduction_band_eV": 0.68, "hole_mass_mₑ": 2.3, "hole_masses_by_direction_mₑ": {"in the ab plane": 2.1, "along c": 2.5}, "hole_density_of_states_mass_mₑ": 9.3, "effective_density_of_valence_states_at_300_K_per_cm3": 7.1e+20, "valence_top_at": "Γ", "distance_to_the_next_valence_band_eV": 0.0}, "structure": {"cell": {"a": 5.167, "c": 10.083}, "sites": [["Be", "2a", 0, 0, 0], ["Al", "4d", 0, 0.5, 0.25], ["S", "8i", 0.2407, 0.2407, 0.1173]], "relaxed_in": "r²SCAN", "starting_structure": "a calculated one, made by putting other elements into a structure from the Materials Project or the Crystallography Open Database and relaxing it with the learned potential PET-OMat"}, "ground_state": {"method": "r²SCAN", "program": "dft", "energy_above_hull_meV_per_atom": 0, "magnetic_order": "none"}, "notes_on_the_results": {"notes": ["Two bands meet at the valence top, to within 5 meV.", "The remaining notes are on the crystal's structure and ground state.", "Only estimates put some other structures of this formula higher, so one may still be lower. They rest partly on a stored DFT result in the DFT code's r²SCAN+rVV10, shifted by a fit to the scale of the DFT code's r²SCAN, and partly on a structure that a learned potential relaxed, and DFT didn't."]}, "run_times": {"this_property": ["r²SCAN single point with band energies, 3 runs (7 atoms, 75 k-points): from 6 s (bands at 1 k-point) to 8 s (bands at 48 k-points) on 4 vCPUs, summing to 21 s.", "r²SCAN single point with band energies, 4 runs (7 atoms, 75 k-points): from 4 s to 10 s (both of those: bands at 320 k-points) on 16 vCPUs, summing to 24 s.", "BoltzTraP2, band interpolation and Boltzmann transport (7 atoms, 5 bands, 653 irreducible k-points): 29 s on 4 vCPUs (AMD EPYC).", "Together these used 9.7 vCPU-minutes."]}}